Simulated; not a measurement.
{"formula": "LaRuSb3", "space_group": "Pbcm", "property": "electric field gradients and quadrupole couplings", "method": {"name": "r²SCAN+rVV10", "program": "dft", "known_error": "In our tests on 74 crystals, 83 quadrupole couplings of various elements lay typically 10% from the measured ones, and within 25% four times in five, though small ones can be far off."}, "notes": ["The gradients are for atoms at rest. Vzz is the tensor's principal value of largest size. A coupling is the size of eQVzz/h, for the isotope's tabulated quadrupole moment Q (Stone, IAEA, INDC(NDS)-0833, 2021). A site's number counts its element's sites in the structure's order.", "Spin–orbit coupling is left out, which can move the gradients at and beside Sb. In our tests it moved some heavy elements' by next to nothing, and Bi's in Bi₂Se₃ by over half."], "caution": "Some of these results are doubtful; see the notes after them.", "values": {"sites": {"La": {"Vzz_1e21_V_per_m2": -4.01, "asymmetry": 0.98, "isotope": "139La", "quadrupole_coupling_size_MHz": 20.0, "highest_NQR_line_MHz": 3.85}, "Ru": {"Vzz_1e21_V_per_m2": 2.08, "asymmetry": 0.64, "isotope": "101Ru", "quadrupole_coupling_size_MHz": 23.1, "highest_NQR_line_MHz": 6.5}, "Sb1": {"Vzz_1e21_V_per_m2": -39.0, "asymmetry": 0.04, "Vzz_axis": "along a", "isotope": "121Sb", "quadrupole_coupling_size_MHz": 512, "highest_NQR_line_MHz": 154}, "Sb2": {"Vzz_1e21_V_per_m2": 18.0, "asymmetry": 0.1, "Vzz_axis": "at 89° to its shortest bond (to Ru)", "isotope": "121Sb", "quadrupole_coupling_size_MHz": 236, "highest_NQR_line_MHz": 70.6}, "Sb3": {"Vzz_1e21_V_per_m2": -16.5, "asymmetry": 0.64, "Vzz_axis": "at 37° to its shortest bond (to Ru)", "isotope": "121Sb", "quadrupole_coupling_size_MHz": 217, "highest_NQR_line_MHz": 60.9}}}, "structure": {"cell": {"a": 13.189, "b": 6.19, "c": 6.085}, "sites": [["La", "4d", 0.196, 0.0033, 0.25], ["Ru", "4c", 0.4053, 0.25, 0], ["Sb", "4c", 0.0009, 0.25, 0], ["Sb", "4d", 0.2906, 0.5135, 0.25], ["Sb", "4d", 0.4426, 0.9009, 0.25]], "relaxed_in": "r²SCAN+rVV10", "starting_structure": "a calculated one from the Open Quantum Materials Database"}, "ground_state": {"method": "r²SCAN+rVV10", "program": "dft", "energy_above_hull_meV_per_atom": 70, "magnetic_order": "none"}, "notes_on_the_results": {"notes": ["By Löwdin's projections, Sb1's p orbital along the axis of Vzz holds 1.39 electrons, and the two across it 1.00 each on average; Sb2's p orbital along the axis of Vzz holds 1.08 electrons, and the two across it 1.20 each on average; Sb3's p orbital along the axis of Vzz holds 1.14 electrons, and the two across it 1.02 each on average. These counts move charge from anions to cations, so they compare only between sites with like neighbours, and to about 0.03 electron. In our tests such counts followed large changes of a gradient, but not always those of about 10%.", "At La and Ru, a coarser mesh of k-points may change the gradient by up to a quarter, or by 0.04 × 10²¹ V/m² where it is small.", "Where the asymmetry is near 1, Vzz's sign and axis say little."]}, "run_times": {"this_property": ["r²SCAN+rVV10 single point with electric field gradients, 2 runs (20 atoms): 21 s (180 k-points) and 40 s (384 k-points) on 16 vCPUs (Intel Xeon).", "r²SCAN+rVV10 single point (20 atoms, 196 k-points): 61 s on 16 vCPUs (Intel Xeon).", "Together these used 33 vCPU-minutes."]}}